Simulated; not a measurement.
{"title": "A matched pair for the selective deposition of Ru: Ru(EtCp)₂, with hexyne as the inhibitor, on Ru(0001) and on Si₃N₄", "precursor": "Ru(EtCp)₂ [bis(ethylcyclopentadienyl)ruthenium]", "inhibitor": "hexyne [3-hexyne]", "co-reactant": "H₂ [hydrogen]", "series": ["Selective deposition: Ru(EtCp)₂ [bis(ethylcyclopentadienyl)ruthenium], after each inhibitor, on two surfaces. The first is bare Ru(0001), and the second is amorphous Si₃N₄ with 4.3 NH₂ and 4.3 NH per nm²", "Selective deposition: Ru(EtCp)₂ [bis(ethylcyclopentadienyl)ruthenium], after hexyne [3-hexyne], on two surfaces. The first is bare Ru(0001), and the second is each member in turn"], "method": "Plane-wave PAW DFT, on periodic slabs. Learned potentials quenched any glass and proposed the poses and paths, and r²SCAN+rVV10 refined the lowest, so it gives the structures, bond lengths and charges. The other functionals' energies are single points on those structures, with hybrids only where the slab has a gap. A lower pose or path may exist, and only a few sorts of first reaction were searched. On a layer those were up to three sorts at what is left of the surface, and one attack on the inhibitor.", "known_errors": "Such calculations failed our test of whether they predict a measured selectivity. A kinetic rule, which we fixed beforehand, turned their energies into a call of growth on one surface, on the other, or with no selectivity. It was right for 22 of 50 published cases (44%), where always saying “no selectivity” is right for 25. Of the 25 selective cases it got 6 and had 3 backwards, and it called 9 of the other 25 selective. Where all the functionals agreed it was right for 19 of 38. On 24 further cases it got 11, as does that same guess. This tests the slabs, the energies and that rule together, and says nothing of any one energy's accuracy. The simpler comparisons of rates that are given here weren't tested themselves, and neither they nor the methods' agreement should be read as a forecast of whether or where a film grows. Each surface is one small, ideal patch, which is taken to stay as it is. A rate is that of the most reactive site that was found, however scarce, so a face with few such sites can seem as reactive as one with many. Steps, grain boundaries, dirt, later reactions, the precursor's decomposition in the gas and the growth of nuclei are left out, so a ratio of first steps' rates isn't a film's selectivity. This method's transition states missed our check against measurements: r²SCAN+rVV10 put 18 of 19, mostly of small molecules on silicon and metals, lower against the gas than experiments do, and was off by 0.38 eV on average (76% of their mean size, or 3.7 decades in a rate at 250 °C), and rev-vdW-DF2 by 0.30 eV (59%). A second check judged r²SCAN+rVV10's mean errors by pass marks that we fixed beforehand. Its measurements are mostly of small molecules, and its desorptions mostly of weakly bound ones, near 200 K. The 55 free-energy barriers to desorption from metals were 22% off, mostly too high, which passes, but is no better than guessing one value for all (rev-vdW-DF2 was 30% off, mostly too low, and misses). Without Au and Ag r²SCAN+rVV10's error is 32%, which would miss. The 31 on bare oxides and graphite were 18% off, which passes (rev-vdW-DF2 was 29% off, and misses). The 20 prefactors of desorption were 1.5 decades off, mostly too high, which only just passes, but is no better than guessing one value for all. The 16 free-energy barriers to a first reaction on metals were 26% off, mostly too low, which misses (rev-vdW-DF2 was 26% off, mostly too low, and misses). The 14 free-energy barriers to a layer's decomposition on metals were 51% off, mostly too high, which misses, and is no better than guessing one value for all (rev-vdW-DF2 was 50% off, and misses). The worst was four times too high, in a perfect layer that left its fragments no free site, and 3 more layers gave no value. The 10 chances that a precursor reacts at a collision were 4.2 decades off, too high in 8, which misses, and is no better than guessing one value for all (rev-vdW-DF2 was 4.0 decades off, too high in 8, and misses). About half of those references are our estimates from the dose that saturates a face, whereas the calculation is for its best site. The 12 chances that H₂ or CH₄ reacts at a collision with a metal were 1.6 decades off, too high in 12, which passes (rev-vdW-DF2 was 1.0 decades off, too high in 10, and passes). The 43 full layers' densities were 27% off, which misses. On metals the outcome was right for 42 of 43 molecules that react on heating, and 18 of 27 that leave whole, which misses. Another 5 of its slowest cases hadn't ended. No rate was checked for a precursor of Mo, Ru or Hf, on a native oxide, or for any precursor on a layer. The Si₃N₄ slab isn't in its lowest form. The values here count from the slab as it was prepared, unless they say otherwise.", "definitions": "Energies are electronic ones, in eV, with no zero-point term. A binding energy, a top and a reaction energy count from the surface and the molecule apart, and are negative where they lie lower. A reaction's top is its highest saddle, or what stands in for one, and its products may lie higher still. Its barrier is that top above the whole molecule's bound state, as it's given. No barrier was searched between that state and the gas or a path's start, so the desorption barrier is taken as the binding's size. A reaction's values are those of the site where its path was followed, and its product may lie lower at another. A table of the fastest reaction's rates takes each method's own fastest at each temperature. But on a layer each reaction's way in from the gas was followed too, and gives the top where it's the harder step. A layer's loss counts from the intact layer, with any co-reactant apart. It's that of one of the better-held molecules, so a weaker one may go sooner, and the last ones later. A method that has no value for it is given r²SCAN+rVV10's in the fates. Those and the uptakes are a freshly dosed layer's, before any co-reactant. A star marks what is bound to the surface, and ·H a molecule or ligand that has taken up a hydrogen.", "rates": {"about": "Rates are by transition-state theory, from each named method's energies on r²SCAN+rVV10's structures, with a value for each temperature. The spread is the range of the methods' logarithms. rev-vdW-DF2 and optB88-vdW are close kin, so their agreement shows little. Gases are ideal, with their translation, rigid rotation, symmetry number and spin. Calculated vibrations are r²SCAN+rVV10's harmonic ones, of the whole molecule and of the surface's light atoms that it engages. A small imaginary one counts as real, and any under 50 cm⁻¹ is raised to that. Estimated vibrations come from a rule of ours, which turns a gas's rigid motions into soft vibrations and is fitted to calculated ones, so their prefactors are only typical ones. On 919 calculated states, most of them outside that fit, it misses the free energy's thermal part by 12% on average (about 13-fold in a rate at 280 °C), and by far more with bulky ligands, so it's shifted to match a like calculated state where there is one. For a bulky precursor that is bonded or reacting on an insulator's layer, that shift instead comes from fits of ours to how tightly its structure is held, made on about 4,000 calculated states. With each face left out in turn, they miss those states' thermal part by 5% on average (about threefold in a rate at 250 °C). They're less sure in the most crowded states, and at a top that is no saddle. On a conductor's layer the same fits are used, and are less sure, since they were made on insulators. They're corrected there by half of their mean miss on the clean face, for that precursor or else for others. Every site is taken to cover 0.2 nm², to match the calculated one, to ignore its neighbours and to trap each molecule that strikes it while it's empty. Desorption follows from that by detailed balance. “At once” marks a constant over kT/h, about 10¹³ s⁻¹, where this theory fails and no spread is given. A reaction's rate is how fast an unreacted site is converted for good, if that were its only reaction. A product can fall back until its by-product leaves, or until a further step uses it up, which is assumed to take a second. Only the time that a site spends unreacted is counted, so a rate can exceed that step's. A layer's group that leaves as a molecule counts as lost only once it's in the gas. An H atom that splits off an arriving molecule on a metal is assumed not to return. The rate includes the wait for a molecule, so it can't exceed the collisions, and methods that all reach that limit may still differ on the barrier. Tunnelling, other conformers and a weakly bound molecule's free gliding are left out, so the spread isn't the whole error. These are single steps on an ideal face, and not rates of growth.", "celsius": [150, 250, 350], "pressures_Pa": {"precursor": 10, "inhibitor": 100, "co-reactant": 100}}, "surfaces": {"Ru(0001)": {"is": "bare Ru(0001)", "work_function_eV": {"r²SCAN+rVV10": 5.15}}, "Si₃N₄": {"is": "amorphous Si₃N₄ with 4.3 NH₂ and 4.3 NH per nm²", "note": "This is one patch of 1.2 nm² of one glass, whose sites differ from each other and from other patches'. Its top has tetrahedra that share an edge, which may be unusually reactive.", "slab's_band_edges_from_the_vacuum_eV": {"r²SCAN+rVV10": {"highest_filled": -4.53, "lowest_empty": -0.76}, "HSE06-D3(BJ)": {"highest_filled": -5.15, "lowest_empty": -0.75}}}}, "precursor_on_the_clean_surfaces": {"Ru(0001)": {"cell": "1.01 nm², 64 atoms before the gas, 3×3 k-points and 510 eV", "doubts": ["Some of these results are doubtful; see the notes after them."], "whole_molecule": {"held_by": "3 bonds between its Ru and the face's Ru and 5 bonds between its C and the face's Ru", "shortest_distances_Å": {"its Ru to the face's Ru": 2.56, "its C to the face's Ru": 2.14}, "its_most_stretched_bond": "Ru–C, by 114%", "bader_charge_of_the_bound_molecule_e": -0.38, "binding_energy_eV": {"r²SCAN+rVV10": -3.15, "rev-vdW-DF2": -2.7, "optB88-vdW": -2.62, "spread": "0.53 eV (17%)"}, "vibrations": "calculated", "desorption": {"log10_prefactor_per_second_at_250_C": 18.1, "log10_rate_constant_per_second": {"r²SCAN+rVV10": [-20.3, -13.0, -8.0], "rev-vdW-DF2": [-15.0, -8.6, -4.3], "optB88-vdW": [-14.0, -7.9, -3.7], "spread": [6.3, 5.1, 4.3]}}}, "fastest_reaction_by_r²SCAN+rVV10_at_250_C": {"equation": "Ru(EtCp)₂ → C₁₄H₁₇Ru* + H*, by C–H scission", "doubts": ["Its top is the highest structure on the lowest way through all that DFT's search calculated, and may be no true saddle.", "Some of these results are doubtful; see the notes after them."], "sort": "scission of one of its C–H bonds", "lengths_at_its_top_Å": {"C–H, parting": 1.44}, "bader_charge_of_the_gas's_atoms_at_its_end_e": -0.59, "barrier_eV": {"r²SCAN+rVV10": 0.21, "rev-vdW-DF2": 0.18, "optB88-vdW": 0.22, "spread": "0.04 eV (19%)"}, "reaction_energy_eV": {"r²SCAN+rVV10": -3.94, "rev-vdW-DF2": -3.44, "optB88-vdW": -3.31, "spread": "0.63 eV (16%)"}, "vibrations": "calculated", "log10_prefactor_per_second_at_250_C": 13.0, "notes_on_the_results": {"doubts": ["An approximate top stands in for its transition state, so its rate is rough.", "On its path the molecule comes near its periodic image, so the values include that contact."]}}, "log10_rate_of_the_fastest_reaction_per_site_per_second": {"r²SCAN+rVV10": [4.2, 4.1, 4.1], "rev-vdW-DF2": [4.2, 4.1, 4.1], "optB88-vdW": [4.2, 4.1, 4.1], "spread": [0.0, 0.0, 0.0]}, "other_reactions": [{"equation": "Ru(EtCp)₂ → Ru(EtCp)* + EtCp*", "no_result": "DFT followed it, but its top, its product or its rate was unsound, so its values are left out. As calculated it wasn't clearly faster than those that are given, though it might be."}], "notes_on_the_results": {"doubts": ["The bound molecule comes within 2.3 Å of its periodic image, so its energy includes that contact.", "The bound molecule has a bond far longer than in the gas (Ru–C, by 114%), so it's only loosely called whole. Its binding, and the barriers that count from it, are those of a molecule that has already opened or partly come apart."]}}, "Si₃N₄": {"cell": "1.16 nm², 105 atoms before the gas, 1×1 k-points and 510 eV", "doubts": ["Some of these results are doubtful; see the notes after them."], "whole_molecule": {"held_by": "no bond or hydrogen bond, going by distances", "shortest_distances_Å": {"its H to the face's Si": 2.65}, "bader_charge_of_the_bound_molecule_e": -0.01, "binding_energy_eV": {"r²SCAN+rVV10": -0.91, "rev-vdW-DF2": -0.8, "optB88-vdW": -1.08, "HSE06-D3(BJ)": -1.05, "ωB97M-V": -1.04, "spread": "0.28 eV (31%)"}, "vibrations": "calculated", "desorption": {"log10_prefactor_per_second_at_250_C": 17.6, "log10_rate_constant_per_second": {"r²SCAN+rVV10": [8.0, 9.8, 11.0], "rev-vdW-DF2": [9.3, 10.9, 12.0], "optB88-vdW": [6.0, 8.2, 9.7], "HSE06-D3(BJ)": [6.3, 8.5, 9.9], "ωB97M-V": [6.5, 8.6, 10.0], "spread": [3.3, 2.7, 2.3]}}}, "fastest_reaction_by_r²SCAN+rVV10_at_250_C": {"equation": "N–H* + Ru(EtCp)₂ → N–Ru(EtCp)* + EtCpH", "doubts": ["Some of these results are doubtful; see the notes after them."], "sort": "exchange of its EtCp with the face's N–H", "lengths_at_its_top_Å": {"N–H, parting": 1.43, "H–C, forming": 1.29, "Ru–N, forming": 2.11}, "barrier_eV": {"r²SCAN+rVV10": 2.53, "rev-vdW-DF2": 2.42, "optB88-vdW": 2.37, "HSE06-D3(BJ)": 2.73, "ωB97M-V": 3.03, "spread": "0.66 eV (26%)"}, "reaction_energy_with_the_by_product_in_the_gas_eV": {"r²SCAN+rVV10": 1.74, "rev-vdW-DF2": 1.67, "optB88-vdW": 1.47, "HSE06-D3(BJ)": 1.69, "ωB97M-V": 1.82, "spread": "0.35 eV (20%)"}, "desorption_barrier_of_the_by_product_eV": {"r²SCAN+rVV10": 0.66, "rev-vdW-DF2": 0.56, "optB88-vdW": 0.74, "HSE06-D3(BJ)": 0.54, "ωB97M-V": 0.48, "spread": "0.26 eV (39%)"}, "vibrations": "calculated", "log10_prefactor_per_second_at_250_C": 12.3, "notes_on_the_results": {"doubts": ["A stretch of its way has no located saddle, and a higher one may lie there.", "A path with a saddle 0.18 eV lower was passed over, for its poorer product or its other stages."]}}, "log10_rate_of_the_fastest_reaction_per_site_per_second": {"r²SCAN+rVV10": [-20.0, -16.4, -14.0], "rev-vdW-DF2": [-20.1, -16.5, -14.1], "optB88-vdW": [-16.2, -13.4, -11.4], "HSE06-D3(BJ)": [-20.8, -17.1, -14.5], "ωB97M-V": [-24.4, -20.1, -17.0], "spread": [8.2, 6.7, 5.6]}, "notes_on_the_results": {"doubts": ["The bound molecule comes within 2.7 Å of its periodic image, so its energy includes that contact."]}}}, "inhibitor_on_the_clean_surfaces": {"Ru(0001)": {"cell": "1.01 nm², 64 atoms before the gas, 3×3 k-points and 510 eV", "whole_molecule": {"held_by": "6 bonds between its C and the face's Ru", "shortest_distances_Å": {"its C to the face's Ru": 2.1}, "its_most_stretched_bond": "C–C, by 18%", "bader_charge_of_the_bound_molecule_e": -0.62, "binding_energy_eV": {"r²SCAN+rVV10": -3.57, "rev-vdW-DF2": -3.21, "optB88-vdW": -3.04, "spread": "0.53 eV (15%)"}, "vibrations": "calculated", "desorption": {"log10_prefactor_per_second_at_250_C": 18.8, "log10_rate_constant_per_second": {"r²SCAN+rVV10": [-23.7, -15.5, -10.0], "rev-vdW-DF2": [-19.3, -12.0, -7.1], "optB88-vdW": [-17.3, -10.4, -5.7], "spread": [6.4, 5.1, 4.3]}}}, "fastest_reaction_by_r²SCAN+rVV10_at_250_C": {"equation": "hexyne → C₆H₉* + H*, by C–H scission", "doubts": ["Some of these results are doubtful; see the notes after them."], "sort": "scission of one of its C–H bonds", "lengths_at_its_top_Å": {"C–H, parting": 1.59}, "bader_charge_of_the_gas's_atoms_at_its_end_e": -0.98, "barrier_eV": {"r²SCAN+rVV10": 0.36, "rev-vdW-DF2": 0.35, "optB88-vdW": 0.42, "spread": "0.07 eV (19%)"}, "top_eV": {"r²SCAN+rVV10": -3.21, "rev-vdW-DF2": -2.86, "optB88-vdW": -2.62, "spread": "0.59 eV (18%)"}, "reaction_energy_eV": {"r²SCAN+rVV10": -3.83, "rev-vdW-DF2": -3.44, "optB88-vdW": -3.21, "spread": "0.62 eV (16%)"}, "vibrations": "calculated", "log10_prefactor_per_second_at_250_C": 13.2, "notes_on_the_results": {"doubts": ["By r²SCAN+rVV10 at 250 °C its H could return within a second, so its rate holds only if that H is carried off.", "Its reaction energy is that of a lower form of the product, to which no way was calculated."]}}, "log10_rate_of_the_fastest_reaction_per_site_per_second": {"r²SCAN+rVV10": [5.5, 5.4, 5.4], "rev-vdW-DF2": [5.5, 5.4, 5.4], "optB88-vdW": [5.5, 5.4, 5.4], "spread": [0.0, 0.0, 0.0]}}, "Si₃N₄": {"cell": "1.16 nm², 105 atoms before the gas, 1×1 k-points and 510 eV", "whole_molecule": {"held_by": "no bond or hydrogen bond, going by distances", "shortest_distances_Å": {"its C to the face's H": 2.4}, "bader_charge_of_the_bound_molecule_e": 0.0, "binding_energy_eV": {"r²SCAN+rVV10": -0.74, "rev-vdW-DF2": -0.69, "optB88-vdW": -0.89, "HSE06-D3(BJ)": -0.83, "ωB97M-V": -0.82, "spread": "0.20 eV (27%)"}, "vibrations": "calculated", "desorption": {"log10_prefactor_per_second_at_250_C": 16.9, "log10_rate_constant_per_second": {"r²SCAN+rVV10": [9.3, 10.7, 11.7], "rev-vdW-DF2": [9.9, 11.2, 12.1], "optB88-vdW": [7.5, 9.3, 10.5], "HSE06-D3(BJ)": [8.3, 9.9, 11.0], "ωB97M-V": [8.4, 10.0, 11.1], "spread": [2.4, 1.9, 1.6]}}}, "fastest_reaction_by_r²SCAN+rVV10_at_250_C": {"equation": "N–H* + hexyne → N–(hexyne·H)*", "doubts": ["Some of these results are doubtful; see the notes after them."], "sort": "addition of the face's N–H across its C≡C bond", "lengths_at_its_top_Å": {"N–H, parting": 1.05, "H–C, forming": 1.93, "C–N, forming": 1.87}, "bader_charge_of_the_gas's_atoms_at_its_end_e": 0.39, "barrier_eV": {"r²SCAN+rVV10": 1.89, "rev-vdW-DF2": 1.79, "optB88-vdW": 1.88, "HSE06-D3(BJ)": 1.98, "ωB97M-V": 2.16, "spread": "0.37 eV (20%)"}, "top_eV": {"r²SCAN+rVV10": 1.15, "rev-vdW-DF2": 1.1, "optB88-vdW": 0.99, "HSE06-D3(BJ)": 1.15, "ωB97M-V": 1.34, "spread": "0.35 eV (30%)"}, "reaction_energy_eV": {"r²SCAN+rVV10": -1.73, "rev-vdW-DF2": -1.67, "optB88-vdW": -1.76, "HSE06-D3(BJ)": -1.84, "ωB97M-V": -1.67, "spread": "0.17 eV (10%)"}, "vibrations": "calculated", "log10_prefactor_per_second_at_250_C": 11.1, "notes_on_the_results": {"doubts": ["Its reaction energy is that of a lower form of the product, to which no way was calculated."]}}, "log10_rate_of_the_fastest_reaction_per_site_per_second": {"r²SCAN+rVV10": [-15.0, -12.3, -10.4], "rev-vdW-DF2": [-14.4, -11.8, -10.0], "optB88-vdW": [-13.1, -10.7, -9.0], "HSE06-D3(BJ)": [-15.0, -12.3, -10.4], "ωB97M-V": [-17.3, -14.0, -11.8], "spread": [4.2, 3.3, 2.8]}, "other_reactions": [{"equation": "hexyne → C₆H₁₀*, with new covalent bonds", "doubts": ["Some of these results are doubtful; see the notes after them."], "r²SCAN+rVV10": {"top_eV": 1.26, "reaction_energy_eV": -1.77}, "notes_on_the_results": {"doubts": ["Bonds changed as its surface was relaxed, so that may differ from its description.", "Its reaction energy is that of a lower form of the product, to which no way was calculated."]}}]}}, "inhibitor_layers": {"Ru(0001)": {"form": "a layer of C₆H₉ from hexyne, held by C–Ru bonds (hexyne → C₆H₉* + ½ H₂)", "molecules_in_the_cell": 5, "molecules_per_nm2": 3.2, "height_Å": 4.8, "bonds_to_the_face": {"C–Ru": {"for_each_molecule": 6.4, "mean_Å": 2.18}}, "share_of_the_face_hidden_from_above": 0.94, "widest_opening_from_above_Å": 0.9, "widest_opening_with_one_missing_Å": 1.8, "energy_of_adding_the_first_eV": {"r²SCAN+rVV10": -3.16, "rev-vdW-DF2": -2.88, "optB88-vdW": -2.71, "spread": "0.45 eV (14%)"}, "loss_by_H₂": {"equation": "C₆H₉* + H₂ → hexyne + H*", "doubts": ["Some of these results are doubtful; see the notes after them."], "note": "Its top isn't given, as no sound one was located.", "reaction_energy_with_the_by_product_in_the_gas_eV": {"r²SCAN+rVV10": 1.73, "rev-vdW-DF2": 1.53, "optB88-vdW": 1.47, "spread": "0.26 eV (15%)"}, "vibrations": "calculated", "log10_rate_per_molecule_per_second": {"r²SCAN+rVV10": [-13.5, -7.6, -4.6], "rev-vdW-DF2": [-9.5, -5.5, -3.0], "optB88-vdW": [-8.5, -4.9, -2.5], "spread": [5.0, 2.7, 2.1]}, "notes_on_the_results": {"doubts": ["One of its bonds parts where no saddle was located, so its saddle is that of another stage.", "The layer is crowded, in that its weakest molecule gains 1.7 eV less than a lone one in r²SCAN+rVV10. Any one molecule's loss can relieve that, so a fast loss may only thin the layer."]}}}, "Si₃N₄": {"no_layer": "No layer was built, since by r²SCAN+rVV10 the whole molecule leaves within a second even at 100 °C, and no reaction that was found would leave a lasting product within an hour at 1 kPa and up to 400 °C."}}, "precursor_on_a_full_layer": {"Ru(0001)": {"cell": "1.57 nm², with 175 atoms in the slab and its layer, 2×2 k-points and a cutoff of 510 eV", "not_searched": ["No attack on the inhibitor was searched, since none of the usual sorts suits it and this precursor.", "The clean face's reaction Ru(EtCp)₂ → Ru(EtCp)* + EtCp* wasn't searched here."], "whole_molecule": {"held_by": "no bond or hydrogen bond, going by distances", "shortest_distances_Å": {"its H to an inhibitor's H": 2.15}, "height_of_its_Ru_above_the_undisturbed_layer's_highest_heavy_atom_Å": 2.7, "bader_charge_of_the_bound_molecule_e": 0.01, "binding_energy_eV": {"r²SCAN+rVV10": -0.77, "rev-vdW-DF2": -0.66, "optB88-vdW": -0.92, "spread": "0.26 eV (34%)"}, "vibrations": "estimated", "desorption": {"log10_prefactor_per_second_at_250_C": 18.2, "log10_rate_constant_per_second": {"r²SCAN+rVV10": [10.4, 11.9, 12.9], "rev-vdW-DF2": [11.7, 12.9, "at once"], "optB88-vdW": [8.6, 10.4, 11.7], "spread": [3.1, 2.5, null]}}}, "fastest_reaction_by_r²SCAN+rVV10_at_250_C": {"equation": "Ru(EtCp)₂ → C₁₄H₁₇Ru* + H*, by C–H scission", "doubts": ["Some of these results are doubtful; see the notes after them."], "sort": "scission of one of its C–H bonds", "lengths_at_its_top_Å": {"C–H, parting": 1.52}, "barrier_eV": {"r²SCAN+rVV10": 1.98, "rev-vdW-DF2": 2.14, "optB88-vdW": 2.18, "spread": "0.20 eV (10%)"}, "top_eV": {"r²SCAN+rVV10": 1.21, "rev-vdW-DF2": 1.48, "optB88-vdW": 1.26, "spread": "0.27 eV (22%)"}, "reaction_energy_eV": {"r²SCAN+rVV10": 0.69, "rev-vdW-DF2": 1.02, "optB88-vdW": 0.8, "spread": "0.33 eV (48%)"}, "vibrations": "estimated", "log10_prefactor_per_second_at_250_C": 12.6, "notes_on_the_results": {"doubts": ["By r²SCAN+rVV10 at 250 °C its H could return within a second, so its rate holds only if that H is carried off.", "Its saddle wasn't followed down to the reactants and the products."]}}, "log10_rate_of_the_fastest_reaction_per_site_per_second": {"r²SCAN+rVV10": [-14.7, -12.2, -10.5], "rev-vdW-DF2": [-17.8, -14.8, -12.7], "optB88-vdW": [-15.3, -12.7, -10.9], "spread": [3.1, 2.6, 2.2]}}}, "precursor_on_a_layer_with_one_molecule_missing": {"Ru(0001)": {"cell": "1.57 nm², with 160 atoms in the slab and its layer, 2×2 k-points and a cutoff of 510 eV", "not_searched": ["No attack on the inhibitor was searched, since none of the usual sorts suits it and this precursor.", "The clean face's reaction Ru(EtCp)₂ → Ru(EtCp)* + EtCp* wasn't searched here."], "whole_molecule": {"held_by": "no bond or hydrogen bond, going by distances", "shortest_distances_Å": {"its H to an inhibitor's H": 2.1}, "height_of_its_Ru_above_the_undisturbed_layer's_highest_heavy_atom_Å": 3.0, "bader_charge_of_the_bound_molecule_e": 0.01, "binding_energy_eV": {"r²SCAN+rVV10": -0.76, "rev-vdW-DF2": -0.66, "optB88-vdW": -0.93, "spread": "0.27 eV (36%)"}, "vibrations": "estimated", "desorption": {"log10_prefactor_per_second_at_250_C": 18.2, "log10_rate_constant_per_second": {"r²SCAN+rVV10": [10.5, 12.0, 13.0], "rev-vdW-DF2": [11.7, 13.0, "at once"], "optB88-vdW": [8.5, 10.3, 11.6], "spread": [3.2, 2.7, null]}}}, "fastest_reaction_by_r²SCAN+rVV10_at_250_C": {"equation": "Ru(EtCp)₂ → C₁₄H₁₇Ru* + H*, by C–H scission", "doubts": ["Some of these results are doubtful; see the notes after them."], "sort": "scission of one of its C–H bonds", "lengths_at_its_top_Å": {"C–H, parting": 1.55}, "barrier_eV": {"r²SCAN+rVV10": 0.94, "rev-vdW-DF2": 1.08, "optB88-vdW": 1.21, "spread": "0.27 eV (29%)"}, "top_eV": {"r²SCAN+rVV10": 0.17, "rev-vdW-DF2": 0.42, "optB88-vdW": 0.28, "spread": "0.25 eV (147%)"}, "reaction_energy_eV": {"r²SCAN+rVV10": -0.44, "rev-vdW-DF2": -0.18, "optB88-vdW": -0.35, "spread": "0.26 eV (59%)"}, "vibrations": "estimated", "log10_prefactor_per_second_at_250_C": 12.7, "notes_on_the_results": {"doubts": ["By r²SCAN+rVV10 at 250 °C its H could return within a second, so its rate holds only if that H is carried off."]}}, "log10_rate_of_the_fastest_reaction_per_site_per_second": {"r²SCAN+rVV10": [-2.3, -2.2, -2.1], "rev-vdW-DF2": [-5.2, -4.5, -4.0], "optB88-vdW": [-3.5, -3.2, -2.9], "spread": [2.9, 2.3, 1.9]}}}, "comparison": {"about": "These are calculated steps on ideal slabs, and no forecast of whether or where a film grows, even where the methods agree. A rule that we built on such steps called 22 of 50 published cases of selective deposition rightly (44%), where always saying “no selectivity” gets 25. What follows comes from the same states as the rates above. The precursor's uptake is how often an empty site gains it for at least a second. Where the bound molecule stays that long, every collision is assumed to count, less any that a calculated saddle before that state turns back. Otherwise it's the collisions times the chance of its likeliest reaction that leaves its central atom there. It has a range where a product can fall back or carry that atom off, or where the whole molecule, if it ignored its neighbours, would fill most sites but leaves within a second, as the further step that uses that state up takes a second or no time. Where r²SCAN+rVV10 has a by-product leave within that second, its calculated exit is the further step, and gives no range. By our own criterion the inhibitor stays where a lone molecule takes the layer's form within 100 s at 100 Pa, and then can't return to the gas within a second. A form that loses an H to a metal, or an acidic one to a bare metallic nitride's N or a metal's adsorbed O (whose hop to the metal is assumed), stays instead unless it's over 0.2 eV uphill in free energy, with that H adsorbed or gone as H₂ at 0.1 Pa, and always where we lack the H's energy. The layer is then taken to be complete, unless heat removes one of its molecules, or takes one over the top of a scission on a metal (other than a β hydrogen's), within a second, which may only thin it, and the precursor then has no rate. Nor has it where a form that wouldn't last crosses such a top, or loses one of two fragments other than H, sooner than it returns to the gas. Otherwise, where no form stays the surface is taken to be clean, though a few molecules may still break there, and where only another form does, whose layer wasn't calculated, the precursor has no rate. A layer is full by our own cut-off on what a further molecule gains, and a missing molecule's site is as it was before the inhibitor came. Further bonds, cross-links and reactions of a molecule's leftover ligands are left out, and only a few sorts of loss were searched. A form that has given off a by-product is assumed not to return, though on a hydroxylated oxide it might, by taking a neighbouring OH's proton.", "the_inhibitor's_fate": {"Ru(0001)": {"note": "These leave out its decomposition, which has no calculated rate.", "r²SCAN+rVV10": ["stays unless it decomposes", "stays unless it decomposes", "stays unless it decomposes"], "rev-vdW-DF2": ["stays unless it decomposes", "stays unless it decomposes", "stays unless it decomposes"], "optB88-vdW": ["stays unless it decomposes", "stays unless it decomposes", "stays unless it decomposes"]}, "Si₃N₄": {"r²SCAN+rVV10": ["reacts too slowly to stay", "reacts too slowly to stay", "reacts too slowly to stay"], "rev-vdW-DF2": ["reacts too slowly to stay", "reacts too slowly to stay", "reacts too slowly to stay"], "optB88-vdW": ["reacts too slowly to stay", "reacts too slowly to stay", "reacts too slowly to stay"], "HSE06-D3(BJ)": ["reacts too slowly to stay", "reacts too slowly to stay", "reacts too slowly to stay"], "ωB97M-V": ["reacts too slowly to stay", "reacts too slowly to stay", "reacts too slowly to stay"]}}, "log10_of_the_precursor's_uptake_on_Ru(0001)_over_that_on_Si₃N₄": {"without the inhibitor": {"r²SCAN+rVV10": [24.2, 20.6, 18.1], "rev-vdW-DF2": [24.3, 20.7, 18.2], "optB88-vdW": [20.4, 17.5, 15.5], "spread": [3.9, 3.2, 2.7]}}, "at_250_C": {"the inhibitor": "By r²SCAN+rVV10, on Ru(0001) the inhibitor stays unless it decomposes, and on Si₃N₄ it reacts too slowly to stay. On Ru(0001) one more molecule would still lower the free energy, by about 0.1 eV, so a real layer may be denser, and may block better. On Ru(0001) no rate is given for the layer's loss by heat. The film's own surface is like Ru(0001), so in this model further doses of the inhibitor would fare on the film as they do there.", "without the inhibitor": "By r²SCAN+rVV10, on Ru(0001) the precursor binds by 3.2 eV and stays, and is assumed to be taken up at every collision, which is an upper limit, as any barrier on its way in is left out. On Ru(0001) its bound state already has a bond far longer than in the gas, and so is partly reacted. On Si₃N₄ the precursor is taken up by reacting (N–H* + Ru(EtCp)₂ → N–Ru(EtCp)* + EtCpH), at under 10^-10 s⁻¹. On Si₃N₄ part of that reaction's way has no calculated top, so the rate may be too high. On Si₃N₄ that reaction may have an easier way than the one that is given, so the rate may be too low. Its calculated uptake is at least tenfold faster on Ru(0001) by all 3 methods."}}, "run_times": {"about": "Measured hours of all the calculations that this pair draws on, most of which other records share. A card is a GPU.", "programs": ["dft", "dft", "PET-MAD-S 1.6.0", "simple-dftd3 1.7"], "r²SCAN+rVV10": {"core_hours": 1799.96, "card_hours": 1.91}, "rev-vdW-DF2": {"core_hours": 151.98}, "optB88-vdW": {"core_hours": 151.88}, "HSE06-D3(BJ)": {"core_hours": 1.09, "card_hours": 0.07}, "ωB97M-V": {"core_hours": 1.87, "card_hours": 0.12}, "searches, and other runs": {"core_hours": 412.77, "card_hours": 0.16}}}